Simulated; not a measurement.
{"formula": "C10H18N2O6Zn2", "space_group": "P2_1/c", "property": "one free layer's structure and bands, and the energy to peel it off the crystal", "method": {"name": "r²SCAN+rVV10, with HSE06 for the gap that is marked so", "program": "dft", "known_error": "In our tests its exfoliation energies lay within the wide scatter of measurements for three crystals and 35% under the one measurement for a fourth, the gaps of 11 monolayers were on average a fifth narrower than tunnelling spectra give on a substrate (which itself narrows them), and the ionisation energies of three dichalcogenides were within 0.15 eV of the usual values on a substrate, so that with the narrow gaps their affinities came out 0.4 to 0.6 eV too large, while wide-gap BN's ionisation energy was 1.5 eV too small. Those tests were all without HSE06."}, "notes": ["The layers touch through hydrogen atoms and may be held by hydrogen bonds, which hold none of the crystals in our tests.", "The layer's values leave out spin–orbit coupling.", "The shortest contact between the crystal's layers is H–O.", "The layer was relaxed with about 14 Å of vacuum between its images, keeping its symmetry, and wasn't tested for distortions or unstable vibrations. Its cell is converged to about 0.3% by its stress, with any steps made between relaxations in fixed cells.", "The space group and the ground state are the bulk crystal's, as are the sizes of the errors in the later notes, though their warnings about the method hold for the layer too.", "The remaining notes are on the crystal's structure and ground state.", "The gap in r²SCAN+rVV10 is typically 20 to 30% too narrow, by our tests."], "caution": "Some of these results are doubtful; see the notes after them.", "values": {"exfoliation_energy_meV_per_Å2": 42.9, "exfoliation_energy_meV_per_atom": 47, "exfoliation_energy_without_relaxing_the_layer_meV_per_Å2": 55.2, "layer_band_gap_eV": 4.16, "layer_gap_is_direct": true, "layer_valence_top_at": "Γ", "layer_conduction_bottom_at": "Γ", "layer_band_gap_hse06_eV": 5.2, "layer_ionisation_energy_eV": 6.46, "layer_electron_affinity_eV": 2.3, "layer_magnetic_order": "none", "layer_thickness_between_outermost_nuclei_Å": 7.95, "layer_strain_when_freed_percent": {"least": -3.1, "greatest": 2.0}, "layer_spacing_in_the_crystal_Å": 7.21, "shortest_contact_between_layers_Å": 1.7}, "structure": {"free_layer": {"layer_group_in_its_standard_setting": "p2_1/b11", "cell": {"a": 6.229, "b": 13.233, "gamma": 90.0}, "columns": ["element", "x", "y", "height_Å"], "atoms": [["N", 0.124, 0.4352, -0.895], ["N", 0.624, 0.0648, -0.895], ["N", 0.376, 0.9352, 0.895], ["N", 0.876, 0.5648, 0.895], ["H", 0.3196, 0.3654, -3.975], ["H", 0.8196, 0.1346, -3.975], ["H", 0.0498, 0.3729, -3.51], ["H", 0.5498, 0.1271, -3.51], ["H", 0.3094, 0.5018, -2.419], ["H", 0.8094, 0.9982, -2.419], ["H", 0.3501, 0.0532, -2.127], ["H", 0.8501, 0.4468, -2.127], ["H", 0.119, 0.7843, -1.8], ["H", 0.619, 0.7157, -1.8], ["H", 0.481, 0.9365, -1.755], ["H", 0.981, 0.5635, -1.755], ["H", 0.4314, 0.3986, -1.593], ["H", 0.9314, 0.1014, -1.593], ["H", 0.1365, 0.9534, -0.549], ["H", 0.6365, 0.5466, -0.549], ["H", 0.275, 0.5682, -0.194], ["H", 0.775, 0.9317, -0.194], ["H", 0.225, 0.0683, 0.194], ["H", 0.725, 0.4317, 0.194], ["H", 0.3635, 0.4534, 0.549], ["H", 0.8635, 0.0466, 0.549], ["H", 0.0686, 0.8986, 1.593], ["H", 0.5686, 0.6014, 1.593], ["H", 0.019, 0.4365, 1.755], ["H", 0.519, 0.0635, 1.755], ["H", 0.381, 0.2843, 1.8], ["H", 0.881, 0.2157, 1.8], ["H", 0.1499, 0.5532, 2.127], ["H", 0.6499, 0.9468, 2.127], ["H", 0.1906, 0.0018, 2.419], ["H", 0.6906, 0.4982, 2.419], ["H", 0.4501, 0.8729, 3.51], ["H", 0.9502, 0.6271, 3.51], ["H", 0.1804, 0.8654, 3.975], ["H", 0.6804, 0.6346, 3.975], ["Zn", 0.0747, 0.2892, -0.162], ["Zn", 0.5747, 0.2108, -0.162], ["Zn", 0.4253, 0.7892, 0.162], ["Zn", 0.9253, 0.7108, 0.162], ["C", 0.2103, 0.3553, -3.134], ["C", 0.7103, 0.1447, -3.134], ["C", 0.2154, 0.243, -2.799], ["C", 0.7154, 0.257, -2.799], ["C", 0.2804, 0.4257, -2.017], ["C", 0.7804, 0.0743, -2.017], ["C", 0.4304, 0.01, -1.345], ["C", 0.9304, 0.49, -1.345], ["C", 0.2769, 0.9945, -0.196], ["C", 0.7769, 0.5055, -0.196], ["C", 0.2231, 0.4945, 0.196], ["C", 0.7231, 0.0055, 0.196], ["C", 0.0696, 0.51, 1.345], ["C", 0.5696, 0.99, 1.345], ["C", 0.2196, 0.9257, 2.017], ["C", 0.7196, 0.5743, 2.017], ["C", 0.2846, 0.743, 2.799], ["C", 0.7846, 0.757, 2.799], ["C", 0.2897, 0.8553, 3.134], ["C", 0.7897, 0.6447, 3.134], ["O", 0.1993, 0.1798, -3.682], ["O", 0.6993, 0.3202, -3.682], ["O", 0.2408, 0.2184, -1.535], ["O", 0.7408, 0.2816, -1.535], ["O", 0.1572, 0.7592, -0.931], ["O", 0.6572, 0.7408, -0.931], ["O", 0.3428, 0.2592, 0.931], ["O", 0.8428, 0.2408, 0.931], ["O", 0.2592, 0.7184, 1.535], ["O", 0.7592, 0.7816, 1.535], ["O", 0.3007, 0.6798, 3.682], ["O", 0.8007, 0.8202, 3.682]], "relaxed_in": "r²SCAN+rVV10"}, "bulk_crystal": {"cell": {"a": 7.598, "b": 12.971, "c": 6.431, "beta": 108.49}, "sites": [["N", "4e", 0.1577, 0.0624, 0.1281], ["H", "4e", 0.0403, 0.042, 0.3776], ["H", "4e", 0.1079, 0.5749, 0.7776], ["H", "4e", 0.1891, 0.7484, 0.7326], ["H", "4e", 0.2195, 0.5652, 0.4612], ["H", "4e", 0.2322, 0.0569, 0.8393], ["H", "4e", 0.3403, 0.0923, 0.4408], ["H", "4e", 0.4006, 0.5153, 0.8065], ["H", "4e", 0.3742, 0.6139, 0.1739], ["H", "4e", 0.4887, 0.1114, 0.0507], ["Zn", "4e", 0.0645, 0.2136, 0.1007], ["C", "4e", 0.0431, 0.001, 0.2307], ["C", "4e", 0.1534, 0.0108, 0.9212], ["C", "4e", 0.3502, 0.0644, 0.2845], ["C", "4e", 0.4619, 0.2469, 0.2198], ["C", "4e", 0.4866, 0.1308, 0.2156], ["O", "4e", 0.0579, 0.7299, 0.1819], ["O", "4e", 0.3043, 0.2157, 0.7139], ["O", "4e", 0.4033, 0.6969, 0.7728]], "relaxed_in": "r²SCAN+rVV10", "starting_structure": "a measured one from the Crystallography Open Database"}}, "ground_state": {"method": "r²SCAN+rVV10", "program": "dft", "energy_above_hull_meV_per_atom": 108, "magnetic_order": "none"}, "notes_on_the_results": {"notes": ["The layer changes its shape when it's freed, with atoms moving by up to 1.5 Å.", "Where the edges lie is less sure than the gap, since other valleys may come close.", "In HSE06, by the DFT code, at the same positions and without spin–orbit coupling, the layer's gap is 5.20 eV, direct or nearly so. The crystal's gap in HSE06 is 6.40 eV."]}, "run_times": {"this_property": ["r²SCAN+rVV10 single point, 11 runs (76 atoms): from 14 s (32 k-points) to 22 s (8 k-points, cell with vacuum) on 16 vCPUs (AMD EPYC), summing to 3.1 min.", "r²SCAN+rVV10 relaxation in a fixed cell, 8 runs (76 atoms): from 47 s (32 k-points, 11 steps) to 91 s (8 k-points, cell with vacuum, 16 steps) on 16 vCPUs (AMD EPYC), summing to 8.8 min.", "r²SCAN+rVV10 single point with band energies, 2 runs (76 atoms, 8 k-points, cell with vacuum): 30 s (bands at 12 k-points) and 79 s (bands at 44 k-points) on 16 vCPUs (AMD EPYC).", "HSE06 single point (76 atoms, 4 k-points, cell with vacuum): 41 s on 32 vCPUs (AMD EPYC).", "HSE06 single point with band energies (76 atoms, 12 k-points, bands at 1 k-point): 23 s on 32 vCPUs (AMD EPYC).", "Together these used 4.2 vCPU-hours."]}}